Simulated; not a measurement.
{"formula": "MgHfSn2", "space_group": "R-3m", "property": "plasma frequency and Fermi velocity", "method": {"name": "r²SCAN", "program": "The DFT code and BoltzTraP2 26.3.1", "known_error": "In our tests on 28 metals, its plasma frequencies missed the measured ones by 13% in the median and were mostly too high, most of all in the magnets Fe and FeSn, at 1.7 and 2.6 times the measured."}, "notes": ["BoltzTraP2 interpolated the bands from 595 irreducible k-points. The sums over the Fermi surface are at 300 K, without spin–orbit coupling. The plasma frequency is Drude's, unscreened. All electrons are taken to have one mean free path λ, which isn't calculated. Correlations that make electrons heavier are left out."], "values": {"plasma_frequency_eV": 5.9, "rms_fermi_velocity_1e5_m_per_s": 9.13, "resistivity_times_mean_free_path_1e-16_ohm_m2": 13.8, "lowest_plasma_frequency_eV": 2.46, "highest_plasma_frequency_eV": 7.02, "resistivity_times_mean_free_path_along_best_axis_1e-16_ohm_m2": 10.1, "resistivity_times_mean_free_path_along_worst_axis_1e-16_ohm_m2": 49.6}, "structure": {"cell": {"a": 3.333, "c": 28.289}, "sites": [["Mg", "3a", 0, 0, 0], ["Hf", "3b", 0, 0, 0.5], ["Sn", "6c", 0, 0, 0.2503]], "relaxed_in": "r²SCAN", "starting_structure": "a calculated one from the Alexandria database"}, "ground_state": {"method": "r²SCAN", "program": "dft", "energy_above_hull_meV_per_atom": 143, "magnetic_order": "none"}, "notes_on_the_results": {"notes": ["The plasma frequency is 7.02 eV in the ab plane and 2.46 along c, with a root mean square of 5.90. On their own k-mesh, these sums have 0.36 states per eV and atom at the Fermi level.", "The resistivity times λ is 10.1 × 10⁻¹⁶ Ω m² in the ab plane and 49.6 along c, with a harmonic mean of 13.8."]}, "run_times": {"this_property": ["r²SCAN single point with band energies, 4 runs (4 atoms, 675 k-points): from 14 s (bands at 88 k-points) to 24 s (bands at 320 k-points) on 4 vCPUs, summing to 73 s.", "r²SCAN single point with band energies (4 atoms, 675 k-points, bands at 595 k-points): 5 s on 16 vCPUs (AMD EPYC).", "BoltzTraP2, band interpolation and Boltzmann transport, 3 runs (4 atoms, 4 bands): from 9 s (595 irreducible k-points) to 13 s (88 irreducible k-points) on 4 vCPUs (AMD EPYC), summing to 33 s.", "Together these used 8.4 vCPU-minutes."]}}